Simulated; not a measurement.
{"formula": "AgGe2O2(AsO4)", "space_group": "C2/c", "property": "refractive index and optical absorption", "method": {"name": "r²SCAN by independent particles, moved to HSE06's gap, without excitons, local fields, phonons or spin–orbit coupling", "program": "dft", "known_error": "In our tests on 54 crystals with direct gaps over 1.2 eV, it missed the refractive index measured below the gap by 3% on average, while Abbe numbers were about a quarter too high, and absorption near the edge was often only half the measured."}, "notes": ["Local fields, which are strong in a molecule or a molecular ion, would lower the index most along its bonds, and can halve the birefringence.", "The onsets share the error of HSE06's gap. In our tests on 80 compounds of Cu or Ag, HSE06 missed the measured gap by 0.35 eV on average, and was usually too narrow.", "Coordinates of k are in the reciprocal axes of the conventional cell.", "The remaining notes are on the crystal's structure and ground state.", "r²SCAN puts Cu's and Ag's filled d levels too high, so such a compound's gap is typically 0.8 to 1.5 eV too narrow, and can close."], "structure": {"cell": {"a": 10.476, "b": 9.503, "c": 5.582, "beta": 105.83}, "sites": [["Ag", "4e", 0, 0.0803, 0.25], ["Ge", "8f", 0.2265, 0.3995, 0.2216], ["As", "4e", 0, 0.717, 0.25], ["O", "8f", 0.1029, 0.1488, 0.6637], ["O", "8f", 0.1232, 0.2603, 0.103], ["O", "8f", 0.1986, 0.4625, 0.5013]], "relaxed_in": "r²SCAN", "starting_structure": "a calculated one from the Alexandria database"}, "values": {"refractive_index_at_long_wavelengths": 1.92, "electronic_permittivity": 3.68, "refractive_index_at_589_nm": 1.96, "refractive_index_at_589_nm_by_polarisation": {"at 24° from a": 1.91, "along b": 1.94, "at 39° from c": 2.03}, "birefringence_at_long_wavelengths": 0.115, "birefringence_at_589_nm": 0.126, "abbe_number": 29, "onset_of_direct_absorption_at_1_per_μm_eV": 4.2, "onset_above_band_gap_eV": 0.34, "onset_of_direct_absorption_at_10_per_μm_eV": 4.71, "direct_absorption_at_589_nm_per_μm": 0, "efficiency_of_an_ideal_solar_cell_0.5_μm_thick_by_direct_absorption_percent": 0.0}, "ground_state": {"method": "r²SCAN", "program": "dft", "energy_above_hull_meV_per_atom": 129, "magnetic_order": "none"}, "notes_on_the_results": {"notes": ["Every transition is moved up by 1.18 eV, which makes the least direct gap 4.02 eV, as in HSE06. The band gap in HSE06 is 3.86 eV, and without phonons nothing is absorbed between the two.", "The transition across r²SCAN's least direct gap, at the zone-boundary point k = (1, 0, 0), is forbidden or nearly so: its Kane energy 2|p|²/m is under 0.01 eV. The first transition at that point whose mean Kane energy is 1 eV or more lies 1.50 eV higher.", "Some polarisation reaches 1 per μm at 4.15 eV, and at 4.27 eV all of them do, a spread of 0.12 eV. The first polarisation lies at 7° from c and the last perpendicular to the bc plane, 81° apart.", "Up to 11 eV, the mean ε₂, smoothed by 0.1 eV, has peaks of 3.9 at 7.9 eV and 3.3 at 8.9 eV."]}, "run_times": {"this_property": ["HSE06 single point with band energies (20 atoms, 36 k-points, bands at 4 k-points): 28 s on 16 vCPUs (AMD EPYC).", "r²SCAN single point with independent-particle optics (20 atoms, 60 k-points, 30-point k-mesh for the optics, 157 bands, k·p interpolation between the k-points): 72 s on 4 vCPUs (AMD EPYC).", "r²SCAN single point with independent-particle optics (20 atoms, 60 k-points, 1 k-point for the optics, 32 empty bands): 27 s on 4 vCPUs (AMD EPYC).", "Together these used 14 vCPU-minutes."]}}